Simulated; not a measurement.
{"formula": "Au5Sn4Sb", "space_group": "R-3m", "property": "plasma frequency and Fermi velocity", "method": {"name": "r²SCAN", "program": "The DFT code and BoltzTraP2 26.3.1", "known_error": "In our tests on 28 metals, its plasma frequencies missed the measured ones by 13% in the median and were mostly too high, most of all in the magnets Fe and FeSn, at 1.7 and 2.6 times the measured."}, "notes": ["BoltzTraP2 interpolated the bands from 4807 irreducible k-points. The sums over the Fermi surface are at 300 K, without spin–orbit coupling. The plasma frequency is Drude's, unscreened. All electrons are taken to have one mean free path λ, which isn't calculated. Correlations that make electrons heavier are left out."], "values": {"plasma_frequency_eV": 8.15, "rms_fermi_velocity_1e5_m_per_s": 11.6, "resistivity_times_mean_free_path_1e-16_ohm_m2": 9.09, "lowest_plasma_frequency_eV": 7.71, "highest_plasma_frequency_eV": 8.37, "resistivity_times_mean_free_path_along_best_axis_1e-16_ohm_m2": 8.63, "resistivity_times_mean_free_path_along_worst_axis_1e-16_ohm_m2": 10.2}, "structure": {"cell": {"a": 4.104, "c": 47.374}, "sites": [["Au", "3a", 0, 0, 0], ["Au", "6c", 0, 0, 0.2002], ["Au", "6c", 0, 0, 0.3997], ["Sn", "6c", 0, 0, 0.1002], ["Sn", "6c", 0, 0, 0.3002], ["Sb", "3b", 0, 0, 0.5]], "relaxed_in": "r²SCAN", "starting_structure": "a calculated one from the Alexandria database"}, "ground_state": {"method": "r²SCAN", "program": "dft", "energy_above_hull_meV_per_atom": 37, "magnetic_order": "none"}, "notes_on_the_results": {"notes": ["The plasma frequency is 8.37 eV in the ab plane and 7.71 along c, with a root mean square of 8.15. On their own k-mesh, these sums have 0.43 states per eV and atom at the Fermi level.", "The resistivity times λ is 8.63 × 10⁻¹⁶ Ω m² in the ab plane and 10.2 along c, with a harmonic mean of 9.09."]}, "run_times": {"this_property": ["r²SCAN single point with band energies (10 atoms, 200 k-points, bands at 40 k-points): 20 s on 4 vCPUs (AMD EPYC).", "r²SCAN single point with band energies, 15 runs (10 atoms, 200 k-points): from 11 s (bands at 111 k-points) to 34 s (bands at 962 k-points) on 16 vCPUs (AMD EPYC), summing to 6.8 min.", "BoltzTraP2, band interpolation and Boltzmann transport, 5 runs (10 atoms): from 20 s (11 bands, 266 irreducible k-points) to 49 s (11 bands, 1,909 irreducible k-points) on 4 vCPUs (AMD EPYC), summing to 2.2 min.", "BoltzTraP2, band interpolation and Boltzmann transport (10 atoms, 11 bands, 4,807 irreducible k-points): 3.0 min on 32 vCPUs (AMD EPYC).", "Together these used 3.6 vCPU-hours."]}}